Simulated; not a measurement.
{"formula": "BaIn2Sb4", "space_group": "Pnma", "property": "band gap", "method": {"name": "HSE06, without phonons or spin–orbit coupling, but for the values that name the coupling", "program": "dft", "known_error": "In our tests on 27 semiconductors to which it gave under 1 eV, HSE06 missed the measured gap by 0.2 eV on average."}, "notes": ["The change that spin–orbit coupling makes to the gap is from HSE06 made self-consistent with it.", "In our tests on 16 gaps under 4 eV, HSE06 with the coupling was 0.2 eV narrower than measured on average, and it can be 1 eV narrower in an ionic crystal.", "Coordinates of k are in the reciprocal axes of the conventional cell."], "values": {"band_gap_eV": 0.56, "gap_type": "indirect", "valence_top_at": "Γ", "conduction_bottom_at": "zone-boundary point k = (0, 0, 0.5)", "least_direct_gap_eV": 0.66, "least_direct_gap_at": "Γ", "band_gap_with_spin_orbit_eV": 0.49, "least_direct_gap_with_spin_orbit_eV": 0.55}, "measured": ["Measured: band gap 0.1 eV (approximate)."], "structure": {"cell": {"a": 10.237, "b": 4.537, "c": 19.633}, "sites": [["Ba", "4c", 0.2503, 0.25, 0.0452], ["In", "4c", 0.351, 0.25, 0.3638], ["In", "4c", 0.3762, 0.25, 0.7297], ["Sb", "4c", 0.0224, 0.25, 0.6425], ["Sb", "4c", 0.1037, 0.25, 0.4288], ["Sb", "4c", 0.2951, 0.25, 0.2245], ["Sb", "4c", 0.4988, 0.25, 0.5977]], "relaxed_in": "r²SCAN+rVV10", "starting_structure": "a calculated one from the Materials Project"}, "ground_state": {"method": "r²SCAN+rVV10", "program": "dft", "energy_above_hull_meV_per_atom": 1, "band_gap_eV": 0.4, "band_gap_with_spin_orbit_eV": 0.35, "magnetic_order": "none"}, "notes_on_the_results": {"notes": ["At their nearest, the two edges' k-points lie 0.16 Å⁻¹ apart."]}, "run_times": {"this_property": ["HSE06 single point with band energies, 2 runs (28 atoms): 46 s (6 k-points, bands at 1 k-point) and 61 s (10 k-points, bands at 5 k-points) on 32 vCPUs (Intel Xeon).", "HSE06+SOC single point with band energies (28 atoms, 6 k-points, bands at 1 k-point): 4.8 min on 32 vCPUs (AMD EPYC).", "Together these used 3.5 vCPU-hours."]}}